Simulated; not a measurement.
{"formula": "Fr3CoF6", "space_group": "P-1", "property": "magnetic ordering temperature, exchange couplings and magnons", "method": {"name": "r²SCAN+U (U = 2.3 eV on Co) fit to collinear orders' energies, with a classical Monte Carlo", "program": "The DFT code and UppASD 6.0.2", "known_error": "On oxides and fluorides with a U it was mostly too low, and came within a quarter of the measured ordering temperature for 7 of 9 in our first test but only 1 of 11 in a second, where it gave 0.1 to 2 times the measured one, and it was far too high for a ferromagnetic iodide."}, "notes": ["The couplings are from the energies of collinear orders, with the relaxed crystal held. 15 runs were made, in cells of up to 40 atoms. The k-meshes have 12 to 24 points.", "The Curie–Weiss temperature is much rougher than an ordering temperature, and can have the wrong sign where couplings compete.", "With the same couplings, quantum spins S would have mean-field and Curie–Weiss temperatures (S + 1)/S times as large as these classical ones.", "With a U the couplings and magnons may still be too strong. Classical spins order too low, which can hide that in the temperature.", "The values leave out spin–orbit coupling.", "The remaining notes are on the crystal's structure and ground state.", "Nearly all the compounds of Fr from which the hull is built are copies of like elements' compounds, so a missing competing phase is likelier than usual.", "In our tests on five chlorides and bromides, the gap in r²SCAN with a U was up to 1.5 eV too narrow. We have tested no fluoride, whose gap may be several eV too narrow.", "r²SCAN+U can choose the wrong magnetic order, or give one to a crystal that really has none.", "With a U, an order of the d orbitals can distort a crystal far more than it really does."], "caution": "Some of these results are doubtful; see the notes after them.", "structure": {"cell": {"a": 6.636, "b": 6.681, "c": 6.842, "alpha": 61.03, "beta": 61.92, "gamma": 60.67}, "sites": [["Fr", "1a", 0, 0, 0], ["Fr", "2i", 0.251, 0.2445, 0.2621], ["Co", "1h", 0.5, 0.5, 0.5], ["F", "2i", 0.2625, 0.3387, 0.6621], ["F", "2i", 0.2834, 0.7405, 0.6614], ["F", "2i", 0.3647, 0.7042, 0.2484]], "relaxed_in": "r²SCAN+U (U = 2.3 eV on Co)", "starting_structure": "a guess, made by putting other elements into another crystal's structure, with its cell estimated from like compounds, by learned potentials and a fit to DFT's volumes"}, "values": {"neel_temperature_K": null}, "ground_state": {"method": "r²SCAN+U", "program": "dft", "energy_above_hull_meV_per_atom": 0, "magnetic_order": "antiferromagnetic"}, "notes_on_the_results": {"notes": ["The fit is too poor for any of the figures below to be given as a value. Such a misfit comes from couplings of more than two spins, from orbitals that are filled differently in different orders, or from longer couplings than could be fitted.", "They are fitted to E = −Σ J e·e over pairs of unit vectors, so a positive J favours parallel spins. There are 6 couplings, out to 6.9 Å, which take in those of longer bonds. Of the couplings, 5 are too small to tell from none, and taken as none. The fit misses the energies by 0.41 meV per spin, where those energies span 1.2 meV per spin. The spins are Co 4.0 μB, by the orders' net moments.", "The chief couplings in meV, each with the first atom's number of such neighbours: Co–Co −0.19 (2 at 6.64 Å).", "All of one atom's couplings add up to: Co −0.38 meV.", "Cooled in UppASD, the model ends in a spiral or canted state, 0.38 meV per spin below this order. In that state the Co–Co pairs at 6.64 Å that are parallel in this order have a mean cosine of −1.00. The gain is under twice what the fit misses its own energies by, so it doesn't show which state is really lower.", "In a classical Monte Carlo (UppASD) it is disordered even at a twenty-fifth of the 1.5 K of mean field, so no ordering temperature or magnons are given. Its couplings of over a twentieth of the strongest join the spins only into chains. The Curie–Weiss temperature is −1.5 K for these classical spins.", "The remaining notes are on the crystal's structure and ground state.", "The crystal's relaxation began in space group C2/m with 10 atoms in the primitive cell, and didn't keep that symmetry."]}, "run_times": {"this_property": ["r²SCAN+U single point, 15 runs (spin-polarised): from 43 s to 1.9 min (both of those: 40 atoms, 12 k-points) on 16 vCPUs, summing to 18 min.", "UppASD, classical Heisenberg Monte Carlo temperature scan with the model's ground state (2 spins and 2 couplings per cell, supercells of some thousands of spins): 11 s on 16 vCPUs (Intel Xeon).", "Together these used 4.8 vCPU-hours."]}}